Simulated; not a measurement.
{"formula": "FePdAs", "space_group": "P2_1/m", "property": "magnetocrystalline anisotropy and orbital moments", "method": {"name": "r²SCAN with spin–orbit coupling, in the projected form, by second variation, summed by tetrahedra", "program": "dft", "known_error": "On 20 ferromagnetic metals in our tests, given their measured structures and orders, it had the measured easy direction for 16 and the anisotropy constant within a factor of two for 10, but another order can reverse its sign. r²SCAN has no unique form for spins that can tilt. On 60 random magnets with small cells, in the DFT code but with smearing, older PAW data and coarser k-meshes, the spin–orbit part in its multicollinear form, which we trust less, differed from the projected form's by a median of 21%, and had the other sign for 6. In the projected form, second variation came within 10% of self-consistent runs for 56 of the 58 of those that had both."}, "notes": ["These values belong to the calculated collinear order, which may well not be the real one, and another order would have others.", "An element's sites are numbered as they come in the structure.", "The remaining notes are on the crystal's structure and ground state.", "r²SCAN puts the magnetic metals Cr, Fe and Co too low in energy beside many of their compounds, so one that has been made can seem unstable, most of all where that element is among its competing phases.", "In square sheets of Fe in tetrahedra, r²SCAN gives moments that are too large, and often a gap. Real crystals with such sheets are mostly metals, with smaller moments or, as in FeSe and LiFeAs, no magnetic order.", "r²SCAN can give a metal moments that are too large, or that the real one lacks, and can choose the wrong order."], "caution": "The crystal's structure or ground state is in some doubt; see the notes after the results.", "values": {"anisotropy_constant_MJ_per_m3": 0.7, "anisotropy_energy_meV_per_magnetic_atom": 0.19, "easy_axis": "[1 0 0.98]", "hard_axis": "[1 0 −0.34]", "direction_is_clear_of_the_k_point_error": true, "orbital_moments_μB": {"spins along [1 0 0.98]": {"Fe": 0.048, "Pd": 0.013}, "spins along b": {"Fe": 0.043, "Pd": 0.004}}}, "structure": {"cell": {"a": 3.841, "b": 3.681, "c": 6.251, "beta": 96.36}, "sites": [["Fe", "2e", 0.2229, 0.25, 0.0008], ["Pd", "2e", 0.6982, 0.25, 0.6603], ["As", "2e", 0.761, 0.25, 0.2595]], "relaxed_in": "r²SCAN", "starting_structure": "a calculated one from the Alexandria database"}, "ground_state": {"method": "r²SCAN", "program": "dft", "energy_above_hull_meV_per_atom": 51, "magnetic_order": "antiferromagnetic"}, "notes_on_the_results": {"notes": ["In the calculated order, spins are parallel out to 2.51 Å, and opposed in all of the Fe–Fe pairs at 2.82 Å and in none at 3.68 Å. The real crystal's pattern can be another.", "Spin–orbit coupling is added to the collinear state by second variation. In r²SCAN the spin moments within atomic spheres are Fe ±2.63, Pd ±0.08, As ±0.04 μB.", "The easiest direction is [1 0 0.98]. Spins along b cost 0.193 meV per magnetic atom more, and along [1 0 −0.34], the hardest, 0.228. The barrier between the first two is K = 0.70 MJ/m³, to within about 0.03 from the k-points and how they are summed.", "In meV per magnetic atom, the energy along b less that along [1 0 0.98] is made of +0.214 from spin–orbit coupling in second variation with smearing, +0.010 from removing the smearing and −0.030 from the dipolar fields between the atoms (without a sample's shape). Half the change in each element's spin–orbit energy is Fe +0.150, Pd +0.064, As +0.000. That splits what two elements cause together equally between them, and would add up to the first part if second order were exact.", "Orbital moments are means over a site's atoms, projected on orthogonalised (Löwdin) atomic orbitals, in second variation, and positive where parallel to the atom's spin.", "The dipolar part is summed over the spin density of the run without spin–orbit coupling. It leaves out each atom's field on itself, taking an atom to be all the points that lie nearest to it. With touching spheres as the atoms, it would be −0.031 meV per magnetic atom, in place of −0.030.", "In its projected form, r²SCAN sees the spin density only along the direction that is being tested, so a tilt of the spins away from that direction has no exchange field.", "The finest k-mesh has 2,000 points. The directions' energies are summed on it by tetrahedra, which have no smearing but converge more slowly with the k-mesh. The density, the spin and orbital moments and the elements' shares have a Gaussian smearing of 0.1 eV. The PAW data and the cutoff, of 561 eV, are the defaults of the DFT code.", "The anisotropy is for 0 K, and includes the dipolar energy. We haven't tested the orbital moments against measurements. The anisotropy belongs to the distorted crystal, and can be quite different in space group P4/nmm, with which the relaxation began.", "The remaining notes are on the crystal's structure and ground state.", "The crystal's relaxation began in space group P4/nmm with 6 atoms in the primitive cell, and didn't keep that symmetry.", "Another structure of this formula, one built by analogy in space group P-62m, lies 9 meV per atom below the crystal.", "Against the structure on which the magnetic orders were first compared, the lowest one's relaxation strains the crystal by up to 6.0% and shifts atoms by up to 0.24 Å."]}, "run_times": {"this_property": ["r²SCAN single point (12 atoms, 250 k-points, spin-polarised): 48 s on 8 vCPUs (Intel Xeon).", "NumPy and SciPy, dipolar sum over the spin density: 6 s on 8 vCPUs (Intel Xeon).", "r²SCAN single point with force-theorem magnetic anisotropy, continued from the converged state (12 atoms, 250 k-points, 2,000-point k-mesh for the non-self-consistent bands, spin-polarised): 12 min on 8 vCPUs (Intel Xeon).", "Together these used 1.8 vCPU-hours."]}}